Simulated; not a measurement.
{"formula": "SrTe", "space_group": "Fm-3m", "property": "relaxed structure and ground state", "method": {"name": "BEEF-vdW", "program": "VASP 6.6.1", "in_general": "The crystal is relaxed with density functional theory in VASP, a plane-wave PAW code, using BEEF-vdW, a nonlocal van der Waals functional that was trained on molecules, solids and surfaces, with spin. DFT starts from a learned potential's guess (PET-MAD or PET-OMat) where that lies near the starting structure, and from the starting structure too where the guess goes far. A few collinear magnetic orders are tried wherever a moment survives, and the relaxation keeps the starting symmetry unless such an order lowers it. All this is at 0 K, for perfectly ordered crystals, without zero-point energy, spin–orbit coupling or a Hubbard U. VASP gives the energies, forces and stresses, and our own optimiser moves the atoms and the cell, with the stress corrected for the finite cutoff.", "caveats": ["Spin–orbit coupling, which is left out, may narrow this gap. In our tests on 257 tellurides, pooled over methods from PBE and r²SCAN to hybrids and G₀W₀, it took 0.2 eV off the gap in the median, and up to 0.6."]}, "values": {"volume_Å3_per_atom": 38.83, "density_g_per_cm3": 4.6, "formation_energy_eV_per_atom": -1.798, "band_gap_eV": 1.98, "least_direct_gap_eV": 2.67, "magnetic_order": "none"}, "structure": {"cell": {"a": 6.773}, "sites": [["Sr", "4a", 0, 0, 0], ["Te", "4b", 0.5, 0.5, 0.5]], "relaxed_in": "BEEF-vdW", "starting_structure": "a calculated one from the Materials Project", "before_relaxation": {"space_group": "Fm-3m", "cell": {"a": 6.712}, "sites": [["Sr", "4a", 0, 0, 0], ["Te", "4b", 0.5, 0.5, 0.5]]}}, "notes_on_the_results": {"notes": ["Relaxed SrTe: space group Fm-3m, 2 atoms in the primitive cell, 38.83 Å³ per atom, 4.60 g/cm³", "Neighbours: Sr has 6 Te at 3.39 Å [SrTe₆ octahedron]. Te has 6 Sr at 3.39 Å.", "Formation energy: −1.798 eV per atom, from fcc Sr (space group Fm-3m) and trigonal Te (space group P3_121).", "Magnetism: no moments survive from a start with parallel spins.", "Band gap (BEEF-vdW): 1.98 eV, indirect, from Γ to X. The least direct gap is 2.67 eV, at X. Spin–orbit coupling, which is left out, may narrow this gap. In our tests on 257 tellurides, pooled over methods from PBE and r²SCAN to hybrids and G₀W₀, it took 0.2 eV off the gap in the median, and up to 0.6."]}, "run_times": {"this_calculation": ["VASP, BEEF-vdW single point (2 atoms, 4×4×4 k-mesh, spin-polarised, light settings): 18 s on 16 vCPUs (AMD EPYC).", "The learned potential PET-OMat, finite-difference Hessian to precondition DFT's relaxation, 2 runs (2 atoms): 9 to 10 s each on 4 vCPUs (AMD EPYC).", "VASP, BEEF-vdW relaxation, 2 runs (2 atoms, 3 steps): 46 s (4×4×4 k-mesh) and 50 s (7×7×7 k-mesh) on 16 vCPUs (AMD EPYC).", "VASP, BEEF-vdW single point with band energies (2 atoms, 5×5×5 k-mesh, bands at 66 k-points): 24 s on 16 vCPUs (Intel Xeon).", "Together these used 38 vCPU-minutes."]}}